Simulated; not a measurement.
{"formula": "Ge", "space_group": "Fd-3m", "property": "point defect", "of": {"defect": "interstitial Ni"}, "method": {"name": "r²SCAN supercell at one k-point, searched from several starting structures in PBEsol, corrected for its size, and set against HSE06's band edges, with the energies of the states that are stable or nearly so from a larger supercell of 128 atoms", "program": "VASP 6.6.1, with our DFT code for the band edges and the permittivity, and pydefect 0.10.1 for the correction", "known_error": "Twenty-nine levels of Ti to Cu, nearly all in tetrahedral semiconductors, were 0.2 eV from measured ones on average, but both in gaps of over 3.5 eV were 0.8 too high; formation energies were 0.5 eV off for Schottky and Frenkel pairs, nearly all in halides, and a like calculation of neutral oxygen vacancies was 0.8 eV off; those tests had no larger supercell. This method failed a later check on impurities in Ge, which was that check's only host with a gap under 1 eV. It missed 7 of 21 measured levels, and we allowed at most a fifth. With each missed one put at a band edge, it was off by 24% of the gap on average, and a guess of mid-gap by 23%. That leaves out 9 more, which it hadn't settled or hadn't been run for."}, "caution": "Some of these results are doubtful; see the notes after them.", "structure": {"origin_choice": 2, "cell": {"a": 5.673}, "sites": [["Ge", "8a", 0.125, 0.125, 0.125]], "relaxed_in": "r²SCAN", "starting_structure": "a measured one from the Crystallography Open Database"}, "values": {"host_band_gap_eV": 0.77, "stable_charges": [0], "further_charges_may_be_stable": true, "transition_levels": [], "formation_energy_with_fermi_level_at_valence_band_top_eV": {"+3": 2.93, "+2": 2.17, "0": 2.02}, "formation_energy_with_fermi_level_in_mid_gap_eV": 2.02, "growth_for_these_energies": {"favours_the_defect": "most", "chemical_potentials_from_elements_at_0_K_eV": {"Ni": -0.53}, "in_equilibrium_with": ["elemental Ge", "solid NiGe from the Materials Project"]}}, "ground_state": {"method": "r²SCAN", "program": "our DFT code", "energy_above_hull_meV_per_atom": 0, "magnetic_order": "none"}, "notes_on_the_results": {"notes": ["Charges from +4 to 0 were calculated, in a supercell of 54 atoms whose images lie 12.0 Å apart. There, at one mean-value k-point, away from Γ, VASP relaxed 18 defect structures with PBEsol, and then, with r²SCAN, the best at each charge that the defect held. A relaxation stops, often at its first step in the second functional, once it is predicted to gain under 4 meV more in the first or 8 meV in the second, and that gain is counted. One that runs out of steps may have up to 50 meV left. The size correction (after Kumagai and Oba) uses a static permittivity of 17.5. Across a direct gap of only 0.37 eV that permittivity may be too large, and so the correction too small.", "Aligned by the mean electrostatic potential, HSE06's valence-band top lies 0.12 eV below r²SCAN's, and its conduction-band bottom 0.24 eV above r²SCAN's, whose gap is 0.41 eV with the supercell's settings. Unless it is said below, a deep level stays put while those edges move, so its depth changes by that edge's shift.", "With r²SCAN, VASP also relaxed the states that are stable or nearly so in a larger supercell, of 128 atoms whose images lie 16.0 Å apart, and corrected them likewise. That changed their energies by +0.01 eV at +2 and −0.06 eV at 0. The results include those changes, while the structures and any other state's energy are the first cell's. Counting from the valence-band top, the first cell alone gave no level in the gap.", "The defect is neutral at every Fermi level, with no level in the gap. No positive state was found to be stable in the gap (though the crossing (+2/0) lies only 0.07 eV inside the valence band).", "At a charge of 0, it has 6 Ge at 2.38 to 2.44 Å.", "These energies put the crystal 1 meV per atom above its competing phases of other formulas, which is within the functional's error, so it is taken as level with them, which narrows the chemical potentials' range or fixes them. From its element at 0 K, whatever else that would form, it costs 0.53 eV less.", "Where Ni has a partly filled d or f shell, its levels are less sure, since r²SCAN misplaces such a shell. No run was made at a negative charge, since the search stops where PBEsol shows no level of the defect's own for more electrons, so such a state isn't ruled out.", "These further numbers aren't settled. A state at a charge of +1 isn't counted, since a carrier is too loosely held for this method to be trusted on its energy. If it is counted, then by r²SCAN's own states, at +4, +3, +2, +1 and 0, (+1/0) lies 0.01 eV above the valence-band top. A carrier in a wide orbital is counted from its band edge there, and moves with it from r²SCAN to HSE06. The energy of so spread a hole depends on the cell. At its one k-point, the perfect crystal's highest filled level lies 0.22 eV below the valence-band top.", "With the Fermi level at the valence-band top, the formation energy is 4.20 eV at a charge of +4. By these runs that charge is never stable, and in a larger cell the defect may not keep it.", "At a charge of +3 and +2, where it isn't stable, the last carriers may be the band's own, which only so small a cell holds near the defect. Only its likeliest places were calculated, so a lower one may have been missed. Only the nearest neighbours are listed, so longer bonds may be left out.", "The functionals r²SCAN, HSE06 and DD-RSH-CAM disagree on whether this defect can turn positive (a donor level): in r²SCAN it is stable at a charge of 0; in HSE06 and DD-RSH-CAM at +1 and 0. A level counts here however deep it is, and needn't dope the crystal. In r²SCAN a state at a disputed charge isn't counted, so that difference may not be real. Further charges may be stable in each. No level has a value in two of them. These results aren't independent: each hybrid starts from r²SCAN's structures and spins and tries no other charge, and r²SCAN takes HSE06's band edges.", "Across a series of dopants between the atoms in this crystal, r²SCAN, HSE06 and DD-RSH-CAM mostly agree on the trend of the levels that all three give as values. Among 8 dopants, 22 pairs of those levels have the same charges and lie at least 5% of the gap apart in some functional, and all three put 20 of these pairs in the same order. That leaves out any level that one of them doesn't settle, on which they may agree less. On whether a dopant can turn positive, negative, both or neither anywhere in the gap, they agree for 12 of the 14 whose stable charges all three give.", "The remaining notes are on the crystal's structure and ground state.", "In r²SCAN, a gap as narrow as this crystal's is often half the real one, or less."]}, "run_times": {"this_property": ["Our DFT code, r²SCAN single point (2 atoms, 6×6×6 k-mesh): 4 s on 4 vCPUs (Intel Xeon).", "Our DFT code, HSE06 single point with band energies (2 atoms, 7×7×7 k-mesh, bands at 3 k-points): 10 s on 16 vCPUs (AMD EPYC).", "Our DFT code, r²SCAN single point with band energies (2 atoms, 7×7×7 k-mesh, bands at 4 k-points): 5 s on 4 vCPUs (Intel Xeon).", "Our DFT code, r²SCAN DFPT Γ-point phonons, permittivity and Born charges with their ground state (2 atoms, 9×9×9 k-mesh, further k-points of its own for the field's response): 20 s on 4 vCPUs (Intel Xeon).", "pydefect, finite-size charge corrections, 21 runs: 2 to 4 s each on 4 vCPUs (AMD EPYC), summing to 61 s.", "Its runs, timed or not, include those on the perfect crystal, and any on an element, but not those behind its hull of competing phases."]}}